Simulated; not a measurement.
{"material": "R-3c LaAlO₃(01-12) on Fm-3m Rh(100)", "what": "A dielectric film's permittivity, and the inverse capacitance of its ideal interface, calculated in r²SCAN+rVV10", "check_against_measurements": "The interface capacitance from this method failed its check against measurements, so it is only an ideal, abrupt interface's and shouldn't be taken for a real device's. On six measured capacitors it did worse than guessing, being about 60 m²/F too low for two of amorphous Al₂O₃, for which sapphire stood in, and from 7 too low to 9 too high for the others. The permittivities were far better than guessing, but also missed the bars that were set beforehand: the static one through a few crystals with soft modes, and the electronic one narrowly.", "cell": {"method": "Both lattices are from r²SCAN+rVV10 in VASP, and the electrode is strained to fit the film. This is the pair's smallest fit, whose faces needn't be those that would grow. The learned potential PET-MAD, with D3's dispersion, relaxed 32 placings and chose the endings and how the two lie. r²SCAN+rVV10 in our DFT code then relaxed the stack to 0.01 eV/Å, within any symmetry that it nearly had, and with the electrode's last 3 Å held where that potential left it. The DFT runs have no spin. It wasn't searched for unstable modes, and nothing tests whether the two would react.", "film": {"bulk_lattice_lengths_A": [5.35, 5.35, 13.066], "atoms": 60, "thickness_between_outer_atoms_A": 22.9, "plane_at_the_interface_before_relaxing": "1 La and 1 O"}, "electrode": {"bulk_lattice_lengths_A": [3.795, 3.795, 3.795], "atoms": 24, "thickness_between_outer_atoms_A": 9.5, "plane_at_the_interface_before_relaxing": "4 Rh", "strain_in_the_plane": "−0.3% and −0.5%"}, "shortest_distance_across": "2.13 Å, from the electrode's Rh to the film's O"}, "definitions": "The permittivity is along the film's normal. For a film of thickness t, 1/C per area is t/(ε ε₀) plus this one interface's inverse capacitance, and a capacitor's other interface adds its own. t counts from where the film would begin if all its atoms had the density of its middle, and each Å by which that plane is moved into the film adds 11.29/ε m²/F. A negative value only means that the film acts thinner than t. The added oxide thickness is the same quantity in Å of SiO₂. The electrode's imperfect screening is included. A small part of that, the Fermi level's rise within its bands, was worked out from its levels outside the program. Here t counts from 1.85 Å above the electrode's highest atom. Our DFT code's own output counts t from the input's dielectric_boundary, midway between the two sides, and lacks that small part, so it prints another value.", "with_relaxed_ions": {"method": "r²SCAN+rVV10, on 5×5 k-points with 0.15 eV of Gaussian smearing. A charged sheet over the film draws in 3×10¹² electrons per cm², and the values come from a straight line through the potential's change in the film. The ions relax in its field, at 0 K, with the film free along its normal and in shear but clamped in its plane. Constant forces cancel those that the first relaxation left.", "program": "Our DFT code (PAW, 500 eV)", "known_error": "The permittivity was a median of 4% from measurements at room temperature, on 39 crystals, but four of the five measured above 30 came out 18 to 110% too high. The inverse capacitance failed its check, and in trials on about 40 stacks a thicker film, a tighter relaxation or an electrode's finer k-mesh moved it by up to 0.8 m²/F, but for one that then fell into another structure.", "warnings": ["Some of these results are doubtful; see the notes after them."], "errors_from_the_lines_bend_and_any_leak_alone": {"permittivity": 0.4, "inverse_capacitance_m2_per_F": 0.08}, "static_permittivity": 26.2, "inverse_interface_capacitance_m2_per_F": 1.6, "added_oxide_thickness_A": 0.5, "notes_on_the_results": {"warnings": ["The gate stack's results may be inaccurate because the permittivity varies by 1.6% near the middle of the film. Use a thicker film of one material."]}}, "with_frozen_ions": {"method": "r²SCAN+rVV10, on 5×5 k-points with 0.15 eV of Gaussian smearing. A charged sheet over the film draws in 3×10¹² electrons per cm², and the values come from a straight line through the potential's change in the film. The ions are frozen.", "program": "Our DFT code (PAW, 500 eV)", "known_error": "The permittivity was 5% too high on average, against 36 measured crystals. This inverse capacitance wasn't compared with measurements. A k-mesh twice as fine moved it by up to 0.3 m²/F on ten electrodes. VASP repeated it within 0.5 on five of the six stacks that had a value in both codes.", "errors_from_the_lines_bend_and_any_leak_alone": {"permittivity": 0.02, "inverse_capacitance_m2_per_F": 0.1}, "electronic_permittivity": 4.44, "inverse_interface_capacitance_m2_per_F": 2.1, "added_oxide_thickness_A": 0.7}, "bulk_crystal": {"method": "The dielectric response of the film's bulk crystal in r²SCAN+rVV10, along the film's normal, at 0 K and in a fixed cell", "program": "our DFT code", "known_error": "Against measurements, the electronic value was 5% too high on average (41 crystals). The static one was a median of 5% off (43), but up to 60% too high where a mode is soft, and over three times too high in rutile.", "pressure_at_this_lattice_GPa": 0.5, "static_permittivity": 25.7, "electronic_permittivity": 4.44}, "structure": {"about": "As relaxed above. The first 60 atoms are the film's.", "cell_in_the_plane_A": [[5.339, 0.0], [0.0, 5.35]], "symbols": "La O O O Al Al O O La La O O O O Al Al O O La La O O O O Al Al O O La La O O O O Al Al O O La La O O O O Al Al O O La La O O O O Al Al O O La O Rh Rh Rh Rh Rh Rh Rh Rh Rh Rh Rh Rh Rh Rh Rh Rh Rh Rh Rh Rh Rh Rh Rh Rh", "positions_A": "2.62 5.17 39.83; 2.61 3.03 40.11; 3.94 1.23 38.35; 1.29 1.23 38.35; 2.62 2.62 38.33; 5.29 0.03 37.99; 1.28 4.07 38.06; 3.97 4.07 38.06; 5.28 2.70 36.39; 2.61 0.00 36.25; 5.29 0.20 36.23; 2.63 2.50 36.36; 1.25 3.97 34.55; 3.92 4.04 34.53; 5.29 0.01 34.38; 2.62 2.67 34.42; 3.98 1.37 34.27; 1.33 1.30 34.27; 2.62 0.01 32.50; 5.29 2.67 32.53; 2.62 2.85 32.51; 5.30 5.18 32.51; 3.90 1.28 30.74; 1.23 1.40 30.73; 2.63 2.68 30.62; 5.30 0.00 30.62; 1.35 4.08 30.50; 4.02 3.96 30.51; 5.30 2.68 28.73; 2.63 0.01 28.72; 5.29 0.16 28.73; 2.64 2.53 28.73; 1.22 3.94 26.94; 3.89 4.10 26.93; 5.31 0.01 26.83; 2.63 2.68 26.84; 4.05 1.42 26.73; 1.38 1.26 26.74; 2.64 0.01 24.92; 5.31 2.68 24.96; 2.63 2.81 24.95; 5.32 5.23 24.94; 3.91 1.27 23.13; 1.22 1.43 23.13; 2.64 2.69 23.07; 5.31 5.35 23.04; 1.39 4.11 22.96; 4.06 3.95 22.99; 5.32 2.68 21.21; 2.65 5.35 21.06; 5.31 0.09 21.12; 2.65 2.59 21.21; 1.30 3.97 19.31; 3.98 3.98 19.30; 5.32 0.02 19.19; 2.65 2.67 19.42; 4.00 1.41 19.23; 1.31 1.39 19.23; 5.32 2.70 17.65; 5.32 5.31 17.18; 2.65 3.97 6.00; 1.31 5.31 7.82; 2.65 3.97 9.72; 1.31 5.31 11.63; 2.65 4.03 13.53; 1.34 5.31 15.53; 5.32 3.97 6.00; 3.98 5.31 7.82; 5.32 3.97 9.72; 3.98 5.31 11.63; 5.32 4.00 13.54; 3.96 5.31 15.53; 2.65 1.30 6.00; 1.31 2.64 7.82; 2.65 1.31 9.72; 1.31 2.64 11.65; 2.65 1.25 13.53; 1.35 2.63 15.26; 5.32 1.30 6.00; 3.98 2.64 7.82; 5.32 1.30 9.72; 3.99 2.64 11.65; 5.32 1.27 13.54; 3.95 2.63 15.26"}, "run_times": ["structure search with the learned potential PET-MAD and D3 (84 atoms): 184 s on 16 vCPUs (AMD EPYC).", "r²SCAN+rVV10 relaxation of the stack in our DFT code (84 atoms): 1,419 s on 16 vCPUs (AMD EPYC).", "r²SCAN+rVV10 gating of the stack with frozen ions in our DFT code (84 atoms): 539 s on 16 vCPUs (AMD EPYC).", "r²SCAN+rVV10 gating of the stack with relaxed ions in our DFT code (84 atoms): 2,145 s on 32 vCPUs (AMD EPYC).", "r²SCAN+rVV10 dielectric response of the bulk crystal in our DFT code (10 atoms): 48 s on 16 vCPUs (AMD EPYC)."]}